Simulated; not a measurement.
{"formula": "C16H11N3PtS4", "space_group": "P-1", "property": "Bader charges", "method": {"name": "r²SCAN+rVV10, with Bader's analysis of an all-electron density by linearised augmented plane waves (LAPW), on the structure that was relaxed by PAW", "program": "dft", "known_error": "We give no figure for the error by LAPW, which is used since the crystal has a C–C bond under 1.3 Å. How the electrons of a short C–C bond, triple or double, are divided between its two carbons is sensitive to the method and the basis, so those carbons' own charges are less sure than an element's mean."}, "notes": ["Sites are numbered by element in the order of the structure's list, and are given only where an element's atoms differ by 0.05 e or more.", "A Bader charge is not an oxidation state: in a salt it's usually smaller, and in an alloy it also counts how the atoms share the space.", "Our own script averages the atoms' charges, and gives any maximum of the density on a bond between two like atoms of a non-metal or metalloid to those atoms.", "The values leave out spin–orbit coupling."], "caution": "The crystal's structure or ground state is in some doubt; see the notes after the results.", "structure": {"cell": {"a": 8.182, "b": 8.656, "c": 11.642, "alpha": 96.7, "beta": 102.41, "gamma": 89.65}, "sites": [["Pt", "2i", 0.127, 0.1387, 0.32], ["C", "2i", 0.0269, 0.3145, 0.5339], ["C", "2i", 0.0727, 0.6506, 0.3848], ["C", "2i", 0.0905, 0.1235, 0.8315], ["C", "2i", 0.1169, 0.696, 0.9436], ["C", "2i", 0.1546, 0.8859, 0.5686], ["C", "2i", 0.1813, 0.6119, 0.0446], ["C", "2i", 0.1876, 0.0056, 0.6693], ["C", "2i", 0.2184, 0.7383, 0.3965], ["C", "2i", 0.2258, 0.2257, 0.8634], ["C", "2i", 0.2318, 0.5368, 0.1255], ["C", "2i", 0.2585, 0.857, 0.4885], ["C", "2i", 0.2982, 0.6673, 0.8139], ["C", "2i", 0.3271, 0.1054, 0.6977], ["C", "2i", 0.3477, 0.2156, 0.796], ["C", "2i", 0.4298, 0.1862, 0.2003], ["C", "2i", 0.4641, 0.292, 0.298], ["N", "2i", 0.0115, 0.8004, 0.5561], ["N", "2i", 0.0707, 0.0148, 0.7372], ["N", "2i", 0.1624, 0.6216, 0.8363], ["H", "2i", -0.0197, 0.6978, 0.9279], ["H", "2i", -0.0061, 0.1266, 0.8821], ["H", "2i", 0.0337, 0.557, 0.3136], ["H", "2i", 0.1413, 0.3795, 0.5396], ["H", "2i", 0.1614, 0.8182, 0.964], ["H", "2i", 0.235, 0.3117, 0.94], ["H", "2i", 0.2724, 0.4683, 0.1966], ["H", "2i", 0.2986, 0.7155, 0.3338], ["H", "2i", 0.3716, 0.9262, 0.5002], ["H", "2i", 0.4197, 0.0949, 0.6437], ["H", "2i", 0.4573, 0.2917, 0.8205], ["S", "2i", 0.2584, 0.0594, 0.1714], ["S", "2i", 0.3375, 0.3124, 0.4007], ["S", "2i", 0.3647, 0.5823, 0.6872], ["S", "2i", 0.4374, 0.8159, 0.8989]], "relaxed_in": "r²SCAN+rVV10", "starting_structure": "a measured one from the Crystallography Open Database"}, "values": {"mean_charges_e": {"Pt": 0.54, "C": 0.13, "N": -1.22, "H": 0.08, "S": 0.05}, "charges_of_unlike_sites_e": {"C1": 0.52, "C2": 0.0, "C3": 0.53, "C4": 0.44, "C5": 0.49, "C6": -0.41, "C7": 0.48, "C8": 0.02, "C9": 0.02, "C10": 0.02, "C11": 0.02, "C12": 0.54, "C13": 0.01, "C14": 0.02, "C15": -0.31, "C16": -0.33, "N1": -1.24, "N2": -1.24, "N3": -1.19, "H1": 0.06, "H2": 0.07, "H3": 0.11, "H4": 0.07, "H5": 0.04, "H6": 0.08, "H7": 0.19, "H8": 0.06, "H9": 0.05, "H10": 0.05, "H11": 0.08, "S1": -0.11, "S2": -0.11, "S3": 0.23, "S4": 0.2}, "mean_basin_volumes_Å3": {"Pt": 21.8, "C": 10.4, "N": 12.7, "H": 6.1, "S": 26.0}}, "ground_state": {"method": "r²SCAN+rVV10", "program": "dft", "energy_above_hull_meV_per_atom": 304, "magnetic_order": "none"}, "notes_on_the_results": {"notes": ["The remaining notes are on the crystal's structure and ground state.", "In our tests on crystals of molecules, so narrow a gap in r²SCAN+rVV10 was typically 25 to 40% narrower than HSE06's."]}, "run_times": {"this_property": ["r²SCAN+rVV10 all-electron LAPW single point with Bader charges (70 atoms, 60 k-points): 19 min on 16 vCPUs (Intel Xeon)."]}}